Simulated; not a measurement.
{"formula": "TiTaMoGa", "space_group": "P4mm", "property": "surface energy and work function", "of": {"face": "(1 0 1)", "terminations": ["Ti, with Ga at 0.72 Å beneath it as cut", "Mo, with Ta at 0.74 Å beneath it as cut"]}, "method": {"name": "r²SCAN on a slab", "program": "dft", "known_error": "In our r²SCAN tests, work functions were 0.2 eV too low on average and up to 0.7 (37 faces of 16 crystals), and five elements' mean surface energies within 21% of measurement; compounds' are untested."}, "notes": ["The surface stress is rough: in our test on one face of a metal, it went from 0.8 to 1.9 N/m with the mesh and the thickness.", "The slab's two sides differ, so its energy and stress are their means, and any pair of numbers is in the order of the terminations.", "The slab is bare and stoichiometric. A learned potential (PET-OMat) chose its cut and starting positions, from which r²SCAN relaxed it, with its middle held. A reconstruction may have been missed, and no other thickness was tried.", "The values leave out spin–orbit coupling."], "values": {"mean_surface_energy_J_per_m2": 2.53, "work_function_eV": [3.77, 3.98], "mean_tensile_surface_stress_averaged_over_directions_N_per_m": 2.9, "outer_atoms_move_out_from_slab_middle_A": [{"Ti": -0.27}, {"Mo": -0.2}]}, "structure": {"cell": {"a": 3.279, "c": 5.996}, "sites": [["Ti", "1a", 0, 0, 0], ["Ta", "1a", 0, 0, 0.4885], ["Mo", "1b", 0.5, 0.5, 0.2441], ["Ga", "1b", 0.5, 0.5, 0.7513]], "relaxed_in": "r²SCAN", "starting_structure": "a calculated one from the Alexandria database", "slab": {"atoms": 20, "thickness_A": 14.4, "surface_cell": {"a": 3.28, "b": 6.83, "gamma": 90.0}}}, "ground_state": {"method": "r²SCAN", "program": "dft", "energy_above_hull_meV_per_atom": 36, "magnetic_order": "none"}, "notes_on_the_results": {"notes": ["The cut breaks 8.9 Ta–Ga (2.80 Å), 8.9 Ta–Mo (2.74 Å), 8.9 Ti–Ga (2.76 Å), 8.9 Ti–Mo (2.74 Å), 4.5 Ga–Ga (3.28 Å), 4.5 Mo–Ga (3.04 Å), 4.5 Mo–Mo (3.28 Å), 4.5 Ta–Ta (3.28 Å), 4.5 Ti–Ta (3.07 Å) and 4.5 Ti–Ti (3.28 Å) bonds per nm², for the two new faces together.", "Another cut of this face gives 2.59 J/m², as the mean of its two sides."]}, "run_times": {"this_property": ["The learned potential PET-OMat, first guess at the structure, which DFT may not use (4 atoms): 11 s on 4 vCPUs (AMD EPYC).", "The learned potential PET-OMat, screening and relaxations of candidate slabs, 3 runs (at most 112 atoms): from 31 s (1 face) to 1.7 min (14 faces) on 16 vCPUs (AMD EPYC), summing to 2.8 min.", "r²SCAN relaxation in a fixed cell, 5 runs (cell with vacuum): from 11 s (12 atoms, 121 k-points, 4 steps) to 3.5 min (40 atoms, 36 k-points, 6 steps) on 16 vCPUs (Intel Xeon), summing to 9.6 min.", "r²SCAN single point, 4 runs: from 32 s (4 atoms, 3,179 k-points) to 72 s (12 atoms, 289 k-points, cell with vacuum) on 4 vCPUs (Intel Xeon), summing to 3.8 min.", "r²SCAN single point, 6 runs: from 23 s (8 atoms, 1,800 k-points) to 2.3 min (40 atoms, 90 k-points, cell with vacuum) on 16 vCPUs (Intel Xeon), summing to 7.5 min.", "Together these used 5.6 vCPU-hours.", "These runs were for 5 cuts of its faces together."]}}